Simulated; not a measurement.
{"formula": "Ti3TaN", "space_group": "Pm-3m", "property": "surface energy and work function", "of": {"face": "(1 1 1)", "termination": "half a plane of N, with Ti3Ta at 1.20 Å beneath it as cut"}, "method": {"name": "r²SCAN on a slab", "program": "dft", "known_error": "In our r²SCAN tests, work functions were 0.2 eV too low on average and up to 0.7 (37 faces of 16 crystals), and five elements' mean surface energies within 21% of measurement; compounds' are untested."}, "notes": ["The surface stress is rough: in our test on one face of a metal, it went from 0.8 to 1.9 N/m with the mesh and the thickness.", "The cut leaves half of one plane on each side, and a face that ends in a whole plane can have very different values.", "The cut breaks 20.0 Ti–Ta (2.94 Å), 20.0 Ti–Ti (2.94 Å) and 10.0 Ti–N (2.08 Å) bonds per nm², for the two new faces together.", "The slab is bare and stoichiometric. A learned potential (PET-OMat) chose its cut and starting positions, from which r²SCAN relaxed it. A reconstruction may have been missed, and no other thickness was tried.", "The values leave out spin–orbit coupling."], "caution": "Some of these results are doubtful; see the notes after them.", "structure": {"cell": {"a": 4.164}, "sites": [["Ti", "3c", 0, 0.5, 0.5], ["Ta", "1a", 0, 0, 0], ["N", "1b", 0.5, 0.5, 0.5]], "relaxed_in": "r²SCAN", "starting_structure": "a calculated one from the Open Quantum Materials Database", "slab": {"atoms": 60, "thickness_A": 14.4, "surface_cell": {"a": 5.89, "b": 10.2, "gamma": 90.0}}}, "values": {"surface_energy_J_per_m2": 2.74, "work_function_eV": 4.47, "tensile_surface_stress_averaged_over_directions_N_per_m": -1.2, "outer_atoms_move_out_from_slab_middle_A": {"N": -1.09}}, "ground_state": {"method": "r²SCAN", "program": "dft", "energy_above_hull_meV_per_atom": 77, "magnetic_order": "none"}, "notes_on_the_results": {"notes": ["Relaxing forms new Ta–N bonds of 2.27 Å.", "It moves N atoms by up to 1.1 Å, so the values are of a face that has rearranged, and may no longer end as it was cut.", "Another cut of this face gives 2.8 J/m², as the mean of its two sides."]}, "run_times": {"this_property": ["The learned potential PET-OMat, first guess at the structure, which DFT may not use (5 atoms): 12 s on 4 vCPUs (AMD EPYC).", "The learned potential PET-OMat, screening and relaxations of candidate slabs, 3 runs (at most 112 atoms): from 23 s (1 face) to 1.7 min (7 faces) on 16 vCPUs (Intel Xeon), summing to 2.6 min.", "r²SCAN relaxation in a fixed cell (20 atoms, 81 k-points, cell with vacuum, 5 steps): 1.7 min on 4 vCPUs (Intel Xeon Platinum 8259CL).", "r²SCAN relaxation in a fixed cell, 4 runs (cell with vacuum): from 34 s (30 atoms, 49 k-points, 6 steps) to 1.9 min (60 atoms, 28 k-points, 9 steps) on 16 vCPUs, summing to 4.7 min.", "r²SCAN single point, 4 runs: from 25 s (5 atoms, 2,704 k-points) to 63 s (20 atoms, 169 k-points, cell with vacuum) on 4 vCPUs, summing to 2.7 min.", "r²SCAN single point, 5 runs: from 24 s (30 atoms, 100 k-points, cell with vacuum) to 83 s (60 atoms, 60 k-points, cell with vacuum) on 16 vCPUs (AMD EPYC), summing to 4.1 min.", "Together these used 3.3 vCPU-hours.", "These runs were for 5 cuts of its faces together."]}}